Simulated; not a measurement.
{"formula": "TbPo", "space_group": "Fm-3m", "property": "optical response and colour of a metal", "method": {"name": "r²SCAN+rVV10", "program": "our DFT code", "known_error": "In our tests on 21 metals, its reflectance near 633 nm missed the measured one by 4 percentage points in the median, but by 19 to 28 in copper, TiN and AuAl₂, and in an earlier test by 38 in VN."}, "notes": ["The spectrum is that of independent particles, without local fields or spin–orbit coupling. The free electrons' damping isn't calculated, but taken as 0.1 eV. The transitions between bands are smeared by 0.1 eV, and their lifetimes, which would smooth peaks and dips, are left out.", "A reflectance is a flat surface's at normal incidence, and the colour is that of its mirror reflection in daylight. They and ε are means over polarisations. The film is free-standing and has that mean ε, and the sunlight is AM1.5G. The sphere is far smaller than the wavelength, and a value for a range is a mean over photon energy. The dip is the lowest clear local minimum from 390 to 750 nm, and its place is only rough.", "The 4f electrons of Tb are held in the core, so every transition from or to them is missing.", "The lowest plasmon is taken as the first energy at which ε₁ rises through zero with an ε₂ under 2, or under 5 if that zero is sharp. The strongest peak of energy loss can lie far higher. Over 8 eV ε₁ often grazes zero, so the plasmon can be many eV wide, and another zero could have counted. Its energy hasn't been tested against measurement.", "The remaining notes are on the crystal's structure and ground state.", "A real form can lie above another if it is made at high pressure or temperature. DFT can also misrank two forms, as r²SCAN puts rutile above anatase, and hcp Co above bcc.", "Nearly all the compounds of Po from which the hull is built are copies of like elements' compounds, so a missing competing phase is likelier than usual.", "Tb is calculated as trivalent, with its 4f electrons held in the core, so their moment and levels are left out. Its PAW file is pslibrary's, regenerated with an added f projector that was set by agreement with VASP.", "The ground state's values with spin–orbit coupling are our DFT code's without it, plus the changes that VASP finds in r²SCAN, since our DFT code can't add it with our PAW files that hold 4f electrons in the core."], "structure": {"cell": {"a": 6.297}, "sites": [["Tb", "4a", 0, 0, 0], ["Po", "4b", 0.5, 0.5, 0.5]], "relaxed_in": "r²SCAN+rVV10", "starting_structure": "a measured one from the Crystallography Open Database"}, "values": {"unscreened_plasma_energy_of_free_electrons_eV": 5.54, "lowest_plasmon_eV": 13.44, "interband_onset_eV": null, "reflectance_percent": {"450 nm": 21, "550 nm": 17, "633 nm": 35, "650 nm": 38}, "permittivity_at_633_nm": {"ε1": -1.1, "ε2": 3.9}, "dip_in_reflectance": {"wavelength_nm": 510, "reflectance_percent": 13}, "interband_ε2": {"0.5 eV": 9.4, "0.75 eV": 5.2, "1 eV": 4.3, "1.25 eV": 3.7, "1.5 eV": 3.6, "2 eV": 3.4, "3 eV": 4.9, "5 eV": 12}, "plasmonic_quality_−ε1/ε2_at_633_nm": 0.29, "colour_CIELAB": {"L*": 53, "a*": 23, "b*": 1, "C*": 24}, "sunlight_absorbed_by_an_opaque_piece_percent": 47, "daylight_through_a_10_nm_film_percent": 73, "absorption_of_a_small_sphere_in_water_um2_per_um3": {"400 to 700 nm": 21, "700 to 1350 nm": 17}, "mean_interband_ε2_from_800_to_2500_nm": 4.8}, "ground_state": {"method": "r²SCAN+rVV10", "program": "our DFT code", "energy_above_hull_meV_per_atom": 66, "magnetic_order_without_4f_moments": "none"}, "notes_on_the_results": {"notes": ["The mean ε₁ first rises through zero at 2.12 eV, but with an ε₂ of 3.4 that is too damped to count as a plasmon. With such a loss a zero counts only if its width is under a fifth of its energy, and this one's width is 0.89 eV. The lowest zero that is sharp, or has little loss, is the plasmon at 13.44 eV.", "Up to 8 eV, the mean ε₂ of the transitions between bands has a local peak of 12 at 5.1 eV. It is already over 1 at 0.3 eV, the lowest energy that is looked at, so no onset is given. A clear window, in which it stays under 1 just above the plasmon, is looked for only where the plasmon lies under 5 eV.", "Between 0.5 and 5 eV, a small sphere of it in water absorbs with its most prominent peak at 1.78 eV, where its cross-section for each volume is 42 μm² per μm³ and ε is −2.5 + 4.3i. The sphere's plasmon needs ε₁ near −3.5 and a small ε₂.", "The remaining notes are on the crystal's structure and ground state.", "The crystal lies 66 meV per atom above another structure of this formula, one built by analogy with a form of TbTe, in space group P-6m2."]}, "run_times": {"this_property": ["Our DFT code, r²SCAN+rVV10 single point with independent-particle optics (2 atoms, 1,024 k-points, 23 empty bands): 18 s on 4 vCPUs (AMD EPYC)."]}}